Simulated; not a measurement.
{"formula": "Ca(OH)2", "space_group": "P-3m1", "property": "the electronic and static permittivities, Born charges and optical vibrations at Γ", "method": {"name": "the dielectric response, starting from the crystal as relaxed in revPBE", "program": "our DFT code", "run_in": "revPBE", "as_run": ["Our DFT code calculated the response to a field and the vibrations at Γ by perturbation theory in revPBE, for the relaxed crystal."], "by_quantity": ["birefringence: revPBE, of the electrons alone, at long wavelengths; in size", "refractive index: revPBE, of the electrons alone, at long wavelengths"], "in_general": "Perturbation theory gives the electronic permittivity and, except in most magnets, the Born charges. Where it can't take the ground state's functional, another stands in. Harmonic vibrations give the ions' part. Against measurements, r²SCAN's electronic permittivity was typically 5% off (HSE06's 2%), at worst 31% high or 66% low, and the top frequency 3%. Across 120 crystals, r²SCAN's static permittivity was typically 4% off below 20, and 21% above. Our DFT code gives the electrons' response and force constants. A repeat uses VASP. Our own scripts take slopes where runs give only forces or Berry phases, impose symmetry and sum rules, find the modes, and apply Gonze and Lee's formulas."}, "notes": ["Our DFT code calculated the response to a field and the vibrations at Γ by perturbation theory in revPBE, for the relaxed crystal."], "structure": {"cell": {"a": 3.676, "c": 5.498}, "sites": [["Ca", "1a", 0, 0, 0], ["O", "2d", "1/3", "2/3", 0.2081], ["H", "2d", "1/3", "2/3", 0.3841]], "relaxed_in": "revPBE", "starting_structure": "a measured one from the Crystallography Open Database"}, "values": {"electronic_permittivity": 2.41, "static_permittivity": 6.7, "refractive_index": 1.551, "birefringence": 0.066, "lowest_optical_vibration_at_Γ_in_cm⁻¹": 223, "highest_vibration_at_Γ_without_the_longitudinal_shift_in_cm⁻¹": 3743, "highest_vibration_at_Γ_with_the_longitudinal_shift_in_cm⁻¹": 3747}, "notes_on_the_results": {"notes": ["Electronic permittivity ε∞, with the ions held: 2.47 in the plane of a and b and 2.27 along c, with a mean of 2.41. Well below the gap and above the vibrations, the mean gives a refractive index of 1.551, and the birefringence is 0.066, with the lower index for a field along c.", "Born charges in e, as means over directions: Ca +2.22 (principal values +1.85, +2.41 and +2.41), O −1.37 (principal values −1.53, −1.53 and −1.07), H +0.26.", "Static permittivity, with the ions free and the cell held: 8.34 in the plane of a and b and 3.48 along c, with a mean of 6.72. Of the 4.32 that the ions add to the mean, 3.01 comes from the vibration at 248 cm⁻¹ (kinetic energy 53% O and 46% Ca), 0.90 from that at 394 cm⁻¹ (96% H) and 0.40 from that at 344 cm⁻¹ (51% O and 46% Ca). The polar vibrations' mean frequency, weighted by what each adds and taken over inverse squares, is 273 cm⁻¹.", "Optical vibrations at Γ, without the longitudinal shift, in cm⁻¹: 223 (×2), 248* (×2), 330, 344*, 394* (×2), 564 (×2), 3733, 3743*. Those marked * are infrared-active. The lowest one's kinetic energy is 99% O, and the highest one's 94% H. With the field that a long polar wave brings, the highest frequency in any direction is 3747 cm⁻¹."]}, "run_times": {"this_calculation": ["Our DFT code, revPBE DFPT Γ-point phonons, permittivity and Born charges with their ground state (5 atoms, 144 k-points, 144-point k-mesh for the field's response in a reduced basis): 13 s on 4 vCPUs (AMD EPYC)."]}}